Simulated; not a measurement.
{"formula": "CsBrCl", "space_group": "I4/mmm", "property": "effective masses", "method": {"name": "r²SCAN+rVV10 without spin–orbit coupling or phonons, as the bare bands' conductivity masses, averaged over each edge's carriers at 300 K", "program": "The DFT code and BoltzTraP2 26.3.1", "known_error": "In our tests against HSE06 with spin–orbit coupling, r²SCAN's mean masses were 8% off for the electrons of 12 semiconductors and 13% off for the holes of nine, which were mostly too light."}, "notes": ["A carrier's mass is the harmonic mean over directions.", "The distance to the next band is the least at one k-point, among the states within 0.1 eV of the edge.", "Coordinates of k are in the reciprocal axes of the conventional cell.", "The remaining notes are on the crystal's structure and ground state.", "The gap of a halide in r²SCAN+rVV10 is typically 25 to 35% too narrow, by our tests."], "values": {"electron_mass_mₑ": 2.1, "electron_masses_by_direction_mₑ": {"in the ab plane": 9.7, "along c": 0.81}, "electron_density_of_states_mass_mₑ": 3.2, "effective_density_of_conduction_states_at_300_K_per_cm3": 1.4e+20, "conduction_bottom_at": "zone-boundary point k = (0, 0, 1)", "distance_to_the_next_conduction_band_eV": 2.31, "hole_mass_mₑ": 1.4, "hole_masses_by_direction_mₑ": {"in the ab plane": 13, "along c": 0.5}, "hole_density_of_states_mass_mₑ": 5.4, "effective_density_of_valence_states_at_300_K_per_cm3": 3.1e+20, "valence_top_at": "zone-boundary point k = (0, 0, 1)", "distance_to_the_next_valence_band_eV": 0.04}, "structure": {"cell": {"a": 4.718, "c": 21.381}, "sites": [["Cs", "4e", 0, 0, 0.1513], ["Br", "4e", 0, 0, 0.4427], ["Cl", "4e", 0, 0, 0.3108]], "relaxed_in": "r²SCAN+rVV10", "starting_structure": "a calculated one from the Alexandria database"}, "ground_state": {"method": "r²SCAN+rVV10", "program": "dft", "energy_above_hull_meV_per_atom": 25, "magnetic_order": "none"}, "notes_on_the_results": {"notes": ["The remaining notes are on the crystal's structure and ground state.", "The crystal's relaxation began in space group C2/m with 6 atoms in the primitive cell, and ended within 0.03 Å of the higher symmetry of space group I4/mmm."]}, "run_times": {"this_property": ["r²SCAN+rVV10 single point with band energies, 3 runs (6 atoms, 48 k-points): from 6 s (bands at 46 k-points) to 10 s (bands at 70 k-points) on 4 vCPUs (AMD EPYC), summing to 22 s.", "r²SCAN+rVV10 single point with band energies, 4 runs (6 atoms, 48 k-points): from 6 s (bands at 260 k-points) to 12 s (bands at 320 k-points) on 16 vCPUs (AMD EPYC), summing to 36 s.", "BoltzTraP2, band interpolation and Boltzmann transport (6 atoms, 6 bands, 624 irreducible k-points): 35 s on 4 vCPUs (Intel Xeon).", "Together these used 13 vCPU-minutes."]}}